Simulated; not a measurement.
{"formula": "LaCrRuO6", "space_group": "P-1", "property": "electronic permittivity and Born charges", "method": {"name": "HSE06 perturbation theory, with the ions held, on the structure from r²SCAN+U (U = 1 eV on Cr), in its magnetic order", "program": "dft", "known_error": "In our tests of HSE06 on 15 magnetic insulators, beside four in which it gave no value or didn't finish, the electronic permittivity was typically 6% from the measured one, and no crystal's mean error was much over 10%, except in two compounds of Eu, whose values were 20 and 51% too high, but no tested crystal had a moment on a 4d or 5d metal."}, "notes": ["The indices and the reflectance, at normal incidence, hold well below the gap and above the vibrations, and the polarisability is by Clausius and Mossotti's relation. A single permittivity is a mean over directions, and the single index and the reflectance follow from the mean electronic permittivity. The principal indices are listed lowest first, and the birefringence is their spread.", "Tensors have x along a and y in the plane of a and b, and a Born tensor is that of the atom at its site's listed position, with a row for each direction of the field. An element's sites are numbered in the structure's order.", "The structure's stability wasn't tested in HSE06.", "The remaining notes are on the crystal's structure and ground state.", "r²SCAN+U can choose the wrong magnetic order, or give one to a crystal that really has none.", "With a U, an order of the d orbitals can distort a crystal far more than it really does."], "caution": "Some of these results are doubtful; see the notes after them.", "values": {"electronic_permittivity": 5.74, "refractive_index": 2.4, "principal_refractive_indices": [2.076, 2.512, 2.573], "birefringence": 0.497, "reflectance_below_the_gap": 0.169, "electronic_polarisability_Å3_per_formula_unit": 17.1, "electronic_permittivity_tensor": [[6.48, -0.19, 0.21], [-0.19, 6.35, 0.38], [0.21, 0.38, 4.41]], "born_charges_e": [{"site": "La1", "mean": 4.9, "tensor": [[4.58, 0.39, 0.33], [-0.4, 4.0, 0.5], [-0.18, 0.14, 6.1]]}, {"site": "La2", "mean": 4.89, "tensor": [[4.13, -0.69, 0.27], [0.06, 4.41, 0.53], [0.21, -0.07, 6.13]]}, {"site": "Cr", "mean": 4.83, "tensor": [[6.07, 0.05, 0.41], [0.23, 6.15, 0.72], [0.26, 0.45, 2.27]]}, {"site": "Ru", "mean": 5.82, "tensor": [[6.97, -0.02, -0.02], [-0.09, 6.94, 0.02], [0.3, 0.51, 3.55]]}, {"site": "O1", "mean": -2.56, "tensor": [[-3.3, -0.4, -1.05], [-0.65, -2.28, 0.79], [-0.94, 0.78, -2.1]]}, {"site": "O2", "mean": -2.63, "tensor": [[-3.5, -1.05, -0.62], [-1.08, -2.53, 0.67], [-0.55, 0.75, -1.86]]}, {"site": "O3", "mean": -2.61, "tensor": [[-3.16, 0.91, -0.15], [0.79, -2.66, -1.14], [-0.34, -1.13, -2.0]]}, {"site": "O4", "mean": -2.58, "tensor": [[-3.45, 0.58, -1.0], [0.79, -2.3, -0.74], [-0.79, -0.82, -1.99]]}, {"site": "O5", "mean": -2.59, "tensor": [[-2.12, 0.01, 1.19], [0.2, -3.6, -0.38], [1.12, -0.46, -2.06]]}, {"site": "O6", "mean": -2.57, "tensor": [[-1.86, 0.07, 0.93], [-0.02, -3.93, -0.44], [0.93, -0.1, -1.92]]}]}, "structure": {"cell": {"a": 5.066, "b": 5.084, "c": 10.365, "alpha": 90.19, "beta": 90.73, "gamma": 119.14}, "sites": [["La", "1a", 0, 0, 0], ["La", "1b", 0, 0, 0.5], ["Cr", "2i", 0.3308, 0.6723, 0.2507], ["Ru", "2i", 0.3314, 0.6711, 0.7502], ["O", "2i", 0.0062, 0.3729, 0.3544], ["O", "2i", 0.0085, 0.6226, 0.147], ["O", "2i", 0.3673, 0.3684, 0.65], ["O", "2i", 0.3704, 0.3721, 0.1491], ["O", "2i", 0.3726, 0.0033, 0.8556], ["O", "2i", 0.3779, 0.9903, 0.3533]], "relaxed_in": "r²SCAN+U (U = 1 eV on Cr)", "starting_structure": "a calculated one from the Open Quantum Materials Database"}, "ground_state": {"method": "r²SCAN+U", "program": "dft", "energy_above_hull_meV_per_atom": 31, "magnetic_order": "antiferromagnetic", "kind_of_order_is_decided_in_this_method": false}, "notes_on_the_results": {"notes": ["Where the gap without exact exchange is narrow or closed, as it is here, HSE06's electronic permittivity can be far off.", "The remaining notes are on the crystal's structure and ground state.", "The crystal's structure is within 0.1 Å of space group C2/c.", "The crystal's relaxation began in space group P-31c with 18 atoms in the primitive cell, and didn't keep that symmetry.", "The magnetic order is undecided, since the states that were compared may fill their orbitals differently.", "The crystal has moments on Ru, which has no U, and in our tests on such compounds the gap in r²SCAN+U was typically a third of HSE06's.", "The ground state leaves out spin–orbit coupling, which is strong on Ru, and can change or remove the moments, and with them the order and any gap."]}, "run_times": {"this_property": ["HSE06 single point (36 atoms, 24 k-points, spin-polarised): 39 min on 16 vCPUs (Intel Xeon).", "HSE06 DFPT permittivity and Born charges with their ground state (36 atoms, 24 k-points, further k-points of its own for the field's response, spin-polarised): 44 min on 32 vCPUs (Intel Xeon).", "Together these used 34 vCPU-hours."]}}